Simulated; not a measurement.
{"formula": "HfAu4Zn2", "space_group": "R-3m", "property": "relaxed structure and formation energy", "method": {"name": "r²SCAN", "program": "our DFT code", "known_error": "On alloys and other crystals with few anions or none in our tests, it missed measured formation enthalpies by 0.05 eV per atom and volumes by 1.5% on average. Its competing phases and elements may have used any of our builds. Put on one zero, their energies agreed within 0.13 meV per atom in nine of ten, but about one magnetic run in fifty ended in another state."}, "notes": ["A learned potential took the relaxation's first steps, and DFT finished it. No distortion of lower symmetry was looked for, except any that an order of spins or orbitals brings, so the crystal may be unstable against one.", "The values with spin–orbit coupling rest on a further run, with no atom moved. All the others leave it out. In our tests on six compounds, our DFT code and VASP differed by 0.01 eV per atom on average in the coupling's effect on the formation energy.", "The hull is built from a list of measured and predicted phases of these elements, in the same method. Most of those were relaxed by a learned potential and then loosely by DFT, which in a few left the potential's cell as it was.", "In our tests the cohesive energies of 22 transition metals missed by 0.4 eV per atom on average, and a compound carries its elements' errors in proportion.", "The states at the Fermi level are averaged over about 0.1 eV.", "A label such as Au1 counts that element's sites, in the structure's order.", "The formation energy is relative to hcp Hf, fcc Au and hcp Zn.", "Our list of phases has no other structure of this formula, so none was compared."], "structure": {"cell": {"a": 4.488, "c": 21.285}, "sites": [["Hf", "3a", 0, 0, 0], ["Au", "6c", 0, 0, 0.1317], ["Au", "6c", 0, 0, 0.3955], ["Zn", "6c", 0, 0, 0.2568]], "relaxed_in": "r²SCAN", "before_relaxation": {"source": "a calculated one from the Alexandria database", "space_group": "R-3m", "cell": {"a": 4.553, "c": 21.26}, "sites": [["Hf", "3a", 0, 0, 0], ["Au", "6c", 0, 0, 0.132], ["Au", "6c", 0, 0, 0.3954], ["Zn", "6c", 0, 0, 0.2592]]}}, "values": {"formation_energy_eV_per_atom": -0.285, "energy_above_hull_meV_per_atom": 103, "cohesive_energy_eV_per_atom": 3.57, "band_gap_eV": 0.0, "states_at_fermi_level_per_eV_per_atom": 0.4, "unenhanced_sommerfeld_coefficient_mJ_per_K2_per_mol_of_atoms": 0.94, "density_g_per_cm3": 14.72, "volume_Å3_per_atom": 17.68, "magnetic_order": "none", "formation_energy_with_spin_orbit_eV_per_atom": -0.299, "band_gap_with_spin_orbit_eV": 0.0, "states_at_fermi_level_with_spin_orbit_per_eV_per_atom": 0.4, "dimensions_of_bonding": 3, "is_polar": false, "nearest_neighbours_Å": {"Au–Zn": 2.61, "Hf–Au": 2.8}, "neighbours": {"Hf": "8 Au (2 at 2.80 and 6 at 2.91 Å) and 6 Zn at 3.06 Å", "Au1": "4 Zn (1 at 2.66 and 3 at 2.84 Å), 1 Hf at 2.80 Å and 6 Au (3 at 2.98 and 3 at 2.99 Å)", "Au2": "4 Zn (3 at 2.61 and 1 at 2.95 Å), 3 Hf at 2.91 Å and 3 Au at 2.98 Å", "Zn": "8 Au at 2.61 to 2.95 Å and 3 Hf at 3.06 Å"}, "lowest_mixture_of_other_formulas": [{"formula": "AuZn", "space_group": "P2_13", "share_of_atoms": 0.571, "formation_energy_eV_per_atom": -0.232, "structure_is_by_analogy": true}, {"formula": "HfAu2", "space_group": "I4/mmm", "share_of_atoms": 0.429, "formation_energy_eV_per_atom": -0.596, "structure_is_from": "the Materials Project"}], "energy_above_that_mixture_meV_per_atom": 103}, "notes_on_the_results": {"notes": ["The AuZn in the mixture lies 10 meV per atom below a measured form, which is in space group Pm-3m (COD 1510322).", "No lower state came from starting with parallel or opposed spins."]}, "run_times": {"relaxation_and_ground_state": ["The learned potential PET-MAD, first guess at the structure, which DFT may not use (7 atoms): 10 s on 4 vCPUs (AMD EPYC).", "Our DFT code, r²SCAN single point, 7 runs: from 8 s (7 atoms, 256 k-points, light settings) to 22 s (14 atoms, 128 k-points, spin-polarised, light settings) on 4 vCPUs (Intel Xeon), summing to 98 s.", "Our DFT code, r²SCAN single point, 2 runs (14 atoms, 128 k-points, spin-polarised, light settings): 23 to 34 s each on 16 vCPUs (Intel Xeon).", "Our DFT code, r²SCAN relaxation (7 atoms, 338 k-points, 7 steps): 19 s on 4 vCPUs (Intel Xeon).", "Our DFT code, r²SCAN single point with band energies (7 atoms, 392 k-points, bands at 213 k-points): 26 s on 4 vCPUs (Intel Xeon).", "Our DFT code, r²SCAN single point with density of states (7 atoms, 196 k-points, 1,568-point k-mesh for the density of states): 15 s on 4 vCPUs (Intel Xeon).", "Our DFT code, r²SCAN+SOC single point with density of states (7 atoms, 196 k-points, 1,568-point k-mesh for the density of states): 23 s on 16 vCPUs (Intel Xeon).", "Together these used 33 vCPU-minutes."]}}